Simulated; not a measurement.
{"formula": "Zr5Ga2C3", "space_group": "R-3m", "property": "Bader charges", "method": {"name": "r²SCAN, with Bader's analysis of the density", "program": "our DFT code", "known_error": "In our tests on over 100 crystals, our DFT code's and VASP's mean charges of an element differed by 0.01 e in the median, and by about 0.3 e at most, in perchlorates, where our DFT code's match a calculation with all the electrons."}, "notes": ["Sites are numbered by element in the order of the structure's list, and are given only where an element's atoms differ by 0.05 e or more.", "A Bader charge is not an oxidation state: in a salt it's usually smaller, and in an alloy it also counts how the atoms share the space.", "Our own script averages the atoms' charges, and gives any maximum of the density on a bond between two like atoms of a non-metal or metalloid to those atoms.", "Electrons between the atoms, as in an electride, count as an atom's unless the density has a maximum there."], "structure": {"cell": {"a": 3.34, "c": 50.445}, "sites": [["Zr", "3a", 0, 0, 0], ["Zr", "6c", 0, 0, 0.1918], ["Zr", "6c", 0, 0, 0.2819], ["Ga", "6c", 0, 0, 0.0967], ["C", "3b", 0, 0, 0.5], ["C", "6c", 0, 0, 0.3614]], "relaxed_in": "r²SCAN", "starting_structure": "a calculated one, made by putting other elements into a structure from the Materials Project or the Crystallography Open Database and relaxing it with the learned potential PET-OMat"}, "values": {"mean_charges_e": {"Zr": 1.73, "Ga": -1.1, "C": -2.15}, "charges_of_unlike_sites_e": {"Zr1": 1.92, "Zr2": 1.66, "Zr3": 1.71, "C1": -2.2, "C2": -2.12}, "mean_basin_volumes_Å3": {"Zr": 13.5, "Ga": 25.4, "C": 14.7}}, "ground_state": {"method": "r²SCAN", "program": "our DFT code", "energy_above_hull_meV_per_atom": 16, "magnetic_order": "none"}, "run_times": {"this_property": ["Our DFT code, r²SCAN single point with Bader charges (10 atoms, 625 k-points): 19 s on 4 vCPUs (AMD EPYC)."]}}